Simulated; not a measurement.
{"formula": "V5W4Rh", "space_group": "P4/mmm", "property": "relaxed structure and formation energy", "method": {"name": "r²SCAN", "program": "dft", "known_error": "On alloys and other crystals with few anions or none in our tests, it missed measured formation enthalpies by 0.05 eV per atom and volumes by 1.5% on average. Its competing phases and elements may have used any of our builds. Put on one zero, their energies agreed within 0.13 meV per atom in nine of ten, but about one magnetic run in fifty ended in another state."}, "notes": ["A learned potential took the relaxation's first steps, and DFT finished it. No distortion of lower symmetry was looked for, except any that an order of spins or orbitals brings, so the crystal may be unstable against one.", "The values with spin–orbit coupling rest on a further run, with no atom moved. All the others leave it out.", "The hull is built from a list of measured and predicted phases of these elements, in the same method. Most of those were relaxed by a learned potential and then loosely by DFT, which in a few left the potential's cell as it was.", "In our tests the cohesive energies of 22 transition metals missed by 0.4 eV per atom on average, and a compound carries its elements' errors in proportion.", "The states at the Fermi level are averaged over about 0.1 eV.", "A label such as V1 counts that element's sites, in the structure's order.", "The formation energy is relative to bcc V, bcc W and fcc Rh.", "Our list of phases has no other structure of this formula, so none was compared."], "structure": {"cell": {"a": 3.057, "c": 15.277}, "sites": [["V", "1a", 0, 0, 0], ["V", "2g", 0, 0, 0.2021], ["V", "2g", 0, 0, 0.3993], ["W", "2h", 0.5, 0.5, 0.1004], ["W", "2h", 0.5, 0.5, 0.3026], ["Rh", "1d", 0.5, 0.5, 0.5]], "relaxed_in": "r²SCAN", "before_relaxation": {"source": "a calculated one from the Alexandria database", "space_group": "P4/mmm", "cell": {"a": 3.079, "c": 15.342}, "sites": [["V", "1a", 0, 0, 0], ["V", "2g", 0, 0, 0.2019], ["V", "2g", 0, 0, 0.3989], ["W", "2h", 0.5, 0.5, 0.1004], ["W", "2h", 0.5, 0.5, 0.3024], ["Rh", "1d", 0.5, 0.5, 0.5]]}}, "values": {"formation_energy_eV_per_atom": -0.146, "energy_above_hull_meV_per_atom": 58, "cohesive_energy_eV_per_atom": 6.21, "band_gap_eV": 0.0, "states_at_fermi_level_per_eV_per_atom": 0.67, "unenhanced_sommerfeld_coefficient_mJ_per_K2_per_mol_of_atoms": 1.58, "density_g_per_cm3": 12.71, "volume_Å3_per_atom": 14.28, "magnetic_order": "none", "formation_energy_with_spin_orbit_eV_per_atom": -0.137, "band_gap_with_spin_orbit_eV": 0.0, "states_at_fermi_level_with_spin_orbit_per_eV_per_atom": 0.65, "dimensions_of_bonding": 3, "is_polar": false, "nearest_neighbours_Å": {"V–W": 2.62, "V–Rh": 2.65}, "neighbours": {"V1": "8 W at 2.65 Å and 6 V (4 at 3.06 and 2 at 3.09 Å)", "V2": "8 W (4 at 2.65 and 4 at 2.66 Å) and 6 V (1 at 3.01, 4 at 3.06 and 1 at 3.09 Å)", "V3": "4 W at 2.62 Å, 4 Rh at 2.65 Å and 6 V (1 at 3.01, 4 at 3.06 and 1 at 3.08 Å)", "W1": "8 V (4 at 2.65 and 4 at 2.66 Å) and 6 W (4 at 3.06, 1 at 3.07 and 1 at 3.09 Å)", "W2": "8 V (4 at 2.62 and 4 at 2.65 Å), 1 Rh at 3.02 Å and 5 W (4 at 3.06 and 1 at 3.09 Å)", "Rh": "8 V at 2.65 Å, 2 W at 3.02 Å and 4 Rh at 3.06 Å"}, "lowest_mixture_of_other_formulas": [{"formula": "VW2", "space_group": "I4/mmm", "share_of_atoms": 0.6, "formation_energy_eV_per_atom": -0.096, "structure_is_from": "OQMD"}, {"formula": "V3Rh", "space_group": "Pm-3n", "share_of_atoms": 0.4, "formation_energy_eV_per_atom": -0.365, "structure_is_from": "the Materials Project"}], "energy_above_that_mixture_meV_per_atom": 58}, "notes_on_the_results": {"notes": ["No lower state came from starting with parallel or opposed spins."]}, "run_times": {"relaxation_and_ground_state": ["The learned potential PET-OMat, first guess at the structure, which DFT may not use (10 atoms): 8 s on 4 vCPUs (AMD EPYC).", "r²SCAN single point, 11 runs (10 atoms): from 11 s (256 k-points, light settings) to 30 s (256 k-points, spin-polarised, light settings) on 4 vCPUs (AMD EPYC), summing to 3.8 min.", "r²SCAN single point, 6 runs (20 atoms, 128 k-points, spin-polarised, light settings): 16 to 21 s each on 16 vCPUs (AMD EPYC), summing to 1.8 min.", "r²SCAN relaxation (10 atoms, 288 k-points, 4 steps): 9 s on 16 vCPUs (AMD EPYC).", "r²SCAN single point with band energies (10 atoms, 324 k-points, bands at 162 k-points): 9 s on 16 vCPUs (AMD EPYC).", "r²SCAN single point with density of states (10 atoms, 162 k-points, 1,296-point k-mesh for the density of states): 22 s on 4 vCPUs (AMD EPYC).", "r²SCAN+SOC single point with density of states (10 atoms, 162 k-points, 1,296-point k-mesh for the density of states): 21 s on 16 vCPUs (AMD EPYC).", "Together these used 57 vCPU-minutes."]}}